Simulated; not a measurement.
{"material": "amorphous Hf₂Nd₂O₇ on 4H-SiC", "family": "amorphous insulators on GaN and silicon carbide", "design": {"channel": "4H-SiC", "host": "Nd", "guest": "Hf", "share": 0.5, "nitrogen": 0}, "what": "one periodic stack of amorphous Hf₂Nd₂O₇ and 4H-SiC(0001), with two interfaces", "formula": "Hf16Nd16C120H24O68Si120", "method": "Quenched from the melt with the learned potential PET-MAD, and partly relaxed in r²SCAN (our DFT code) with the channel's inner planes held. The barriers use this stack's line-up, HSE06 edges for the channel, and dielectric-dependent PBE0 edges for the vibrating glass. The channel is two mirrored halves, whose backs are capped with hydrogen and face each other across a gap.", "check_against_measurements": {"summary": "Barriers for holes were compared with 18 photoemission values from three groups, mostly of simple oxides on GaN. A change of insulator within one group's values was 0.63 eV off, against 1.03 eV for predicting no change, but among the metal oxides alone it was hardly better than predicting no change. Barriers for electrons failed the same check (1.6 eV off, no better than no change), and oxynitrides, the interface's own dipole and the other properties are unchecked.", "properties": {"barrier for holes": {"bar": "missed, with an error in a change of 0.63 eV, where 0.5 was allowed and predicting no change gives 1.03", "least_change_taken_as_resolved": "0.65 eV"}}, "failed": {"barrier for electrons": "an error in a change of 1.63 eV, against a bar of 0.50 and 1.60 for predicting no change"}}, "known_limit": "Against 12 measured cases on GaN and SiC, ten of this method's conduction edges were within about 0.8 eV, as often high as low. MgO's was about 3 eV too low, and that of an oxide of Al and Ti 1.5 eV too high. So a change in the barrier for electrons between insulators was no better than predicting none. Where our DFT code holds a lanthanide's 4f shell in the core, it uses pslibrary's PAW files with an added f projector. That projector was set by agreement with VASP, so a repeat in VASP isn't wholly independent.", "caveats": ["The learned potential treated Nd as La. DFT has Nd with its 4f shell in the core, so the edges leave out any 4f levels.", "By our own rule, a cell is partly crystallised if its cations' strongest Bragg peak is over half a perfect crystal's. Glassy ones have 0.15 to 0.4 of it, and some lie between.", "The hybrid's gaps of these glasses can miss those of real films by about 2 eV either way. Silica's is 9.9 eV against a measured 8.9 (Afanas'ev and Stesmans, 2000), and MgO's barriers on GaN are 2.3 eV for holes and 0.1 for electrons, against a measured 1.2 and 2.8 (Supardan and colleagues, 2019)."], "against_photoemission": "This very pair wasn't compared. In the check's Al₂Hf₂O₇ on 4H-SiC, the insulator's conduction edge over the channel's valence edge is 0.24 eV below one group's measured value, and the barrier for holes is 1.01 eV above one group's measured value. In the check's HfO₂ on 4H-SiC, the insulator's conduction edge over the channel's valence edge is 0.23 eV above one group's measured value, and the barrier for holes is 0.57 eV above one group's measured value. This design may miss by another amount.", "quench_ps": 13.8, "partly_crystallised": false, "strongest_bragg_peak_of_the_cations": 0.321, "barriers_ev": {"electrons": 1.039, "holes": 1.472}, "r2scan_gap_at_one_k_point_ev": 1.47, "largest_force_left_ev_angstrom": 0.107, "structure_from_learned_potential": {"lattice_angstrom": [[9.228, 5.328, 0.0], [-9.228, 5.328, 0.0], [0.0, 0.0, 44.427]], "sites_fractional": [["Si", 0.9984, 0.5003, 0.6155], ["Si", 0.1622, 0.8295, 0.6174], ["Si", 0.0017, 0.9974, 0.6169], ["Si", 0.1656, 0.3384, 0.6169], ["Si", 0.3396, 0.6683, 0.6178], ["Si", 0.3342, 0.1656, 0.614], ["Si", 0.4974, 0.4996, 0.6194], ["Si", 0.6703, 0.838, 0.6175], ["Si", 0.499, 0.0012, 0.6194], ["Si", 0.6681, 0.3349, 0.6174], ["Si", 0.8307, 0.6662, 0.6159], ["Si", 0.8342, 0.1708, 0.6174], ["C", 0.1695, 0.6669, 0.6032], ["C", 0.3314, 0.9966, 0.6031], ["C", 0.166, 0.1678, 0.6031], ["C", 0.3346, 0.5009, 0.6027], ["C", 0.503, 0.8372, 0.6035], ["C", 0.5015, 0.3356, 0.6033], ["C", 0.6632, 0.6669, 0.6034], ["C", 0.8371, 0.0036, 0.6033], ["C", 0.6655, 0.1665, 0.6035], ["C", 0.8321, 0.5006, 0.6018], ["C", 0.9995, 0.8327, 0.6019], ["C", 0.9985, 0.3339, 0.602], ["Si", 0.1675, 0.6668, 0.5605], ["Si", 0.3331, 0.9993, 0.5604], ["Si", 0.1667, 0.1668, 0.5602], ["Si", 0.3339, 0.5005, 0.5605], ["Si", 0.5006, 0.8342, 0.5608], ["Si", 0.5002, 0.3339, 0.5604], ["Si", 0.6652, 0.6664, 0.5607], ["Si", 0.8339, 0.0006, 0.5605], ["Si", 0.6663, 0.1663, 0.5608], ["Si", 0.8328, 0.4999, 0.5599], ["Si", 0.9999, 0.8332, 0.56], ["Si", 0.9996, 0.3332, 0.56], ["C", 0.1667, 0.5, 0.5461], ["C", 0.3333, 0.8333, 0.5461], ["C", 0.1667, 1.0, 0.5461], ["C", 0.3333, 0.3333, 0.5461], ["C", 0.5, 0.6667, 0.5461], ["C", 0.5, 0.1667, 0.5461], ["C", 0.6667, 0.5, 0.5461], ["C", 0.8333, 0.8333, 0.5461], ["C", 0.6667, 1.0, 0.5461], ["C", 0.8333, 0.3333, 0.5461], ["C", 0.0, 0.6667, 0.5461], ["C", 0.0, 0.1667, 0.5461], ["Si", 0.1667, 0.5, 0.5035], ["Si", 0.3333, 0.8333, 0.5035], ["Si", 0.1667, 1.0, 0.5035], ["Si", 0.3333, 0.3333, 0.5035], ["Si", 0.5, 0.6667, 0.5035], ["Si", 0.5, 0.1667, 0.5035], ["Si", 0.6667, 0.5, 0.5035], ["Si", 0.8333, 0.8333, 0.5035], ["Si", 0.6667, 1.0, 0.5035], ["Si", 0.8333, 0.3333, 0.5035], ["Si", 0.0, 0.6667, 0.5035], ["Si", 0.0, 0.1667, 0.5035], ["C", 0.1667, 0.6667, 0.4893], ["C", 0.3333, 0.0, 0.4893], ["C", 0.1667, 0.1667, 0.4893], ["C", 0.3333, 0.5, 0.4893], ["C", 0.5, 0.8333, 0.4893], ["C", 0.5, 0.3333, 0.4893], ["C", 0.6667, 0.6667, 0.4893], ["C", 0.8333, 0.0, 0.4893], ["C", 0.6667, 0.1667, 0.4893], ["C", 0.8333, 0.5, 0.4893], ["C", 0.0, 0.8333, 0.4893], ["C", 0.0, 0.3333, 0.4893], ["Si", 0.1667, 0.6667, 0.4468], ["Si", 0.3333, 0.0, 0.4468], ["Si", 0.1667, 0.1667, 0.4468], ["Si", 0.3333, 0.5, 0.4468], ["Si", 0.5, 0.8333, 0.4468], ["Si", 0.5, 0.3333, 0.4468], ["Si", 0.6667, 0.6667, 0.4468], ["Si", 0.8333, 0.0, 0.4468], ["Si", 0.6667, 0.1667, 0.4468], ["Si", 0.8333, 0.5, 0.4468], ["Si", 0.0, 0.8333, 0.4468], ["Si", 0.0, 0.3333, 0.4468], ["C", 1.0, 0.5, 0.4328], ["C", 0.1667, 0.8333, 0.4328], ["C", 0.0, 0.0, 0.4328], ["C", 0.1667, 0.3333, 0.4328], ["C", 0.3333, 0.6667, 0.4328], ["C", 0.3333, 0.1667, 0.4328], ["C", 0.5, 0.5, 0.4328], ["C", 0.6667, 0.8333, 0.4328], ["C", 0.5, 1.0, 0.4328], ["C", 0.6667, 0.3333, 0.4328], ["C", 0.8333, 0.6667, 0.4328], ["C", 0.8333, 0.1667, 0.4328], ["Si", 1.0, 0.5, 0.3901], ["Si", 0.1667, 0.8333, 0.3901], ["Si", 0.0, 0.0, 0.3901], ["Si", 0.1667, 0.3333, 0.3901], ["Si", 0.3333, 0.6667, 0.3901], ["Si", 0.3333, 0.1667, 0.3901], ["Si", 0.5, 0.5, 0.3901], ["Si", 0.6667, 0.8333, 0.3901], ["Si", 0.5, 1.0, 0.3901], ["Si", 0.6667, 0.3333, 0.3901], ["Si", 0.8333, 0.6667, 0.3901], ["Si", 0.8333, 0.1667, 0.3901], ["C", 0.1667, 0.6667, 0.3759], ["C", 0.3333, 0.0, 0.3759], ["C", 0.1667, 0.1667, 0.3759], ["C", 0.3333, 0.5, 0.3759], ["C", 0.5, 0.8333, 0.3759], ["C", 0.5, 0.3333, 0.3759], ["C", 0.6667, 0.6667, 0.3759], ["C", 0.8333, 0.0, 0.3759], ["C", 0.6667, 0.1667, 0.3759], ["C", 0.8333, 0.5, 0.3759], ["C", 0.0, 0.8333, 0.3759], ["C", 0.0, 0.3333, 0.3759], ["H", 0.1667, 0.6667, 0.3519], ["H", 0.3333, 0.0, 0.3519], ["H", 0.1667, 0.1667, 0.3519], ["H", 0.3333, 0.5, 0.3519], ["H", 0.5, 0.8333, 0.3519], ["H", 0.5, 0.3333, 0.3519], ["H", 0.6667, 0.6667, 0.3519], ["H", 0.8333, 0.0, 0.3519], ["H", 0.6667, 0.1667, 0.3519], ["H", 0.8333, 0.5, 0.3519], ["H", 0.0, 0.8333, 0.3519], ["H", 0.0, 0.3333, 0.3519], ["Si", 0.9938, 0.4996, 0.9987], ["Si", 0.1671, 0.8335, 0.9999], ["Si", 0.0024, 0.0011, 0.0007], ["Si", 0.167, 0.3355, 0.9982], ["Si", 0.33, 0.6639, 0.9982], ["Si", 0.3372, 0.1684, 0.0009], ["Si", 0.5016, 0.4999, 0.9994], ["Si", 0.6706, 0.8327, 0.9995], ["Si", 0.5007, 0.0004, 0.0005], ["Si", 0.6663, 0.332, 0.0024], ["Si", 0.8358, 0.6701, 0.0017], ["Si", 0.8332, 0.1646, 0.9993], ["C", 0.1645, 0.6646, 0.0132], ["C", 0.3344, 1.0, 0.0143], ["C", 0.1689, 0.1692, 0.0133], ["C", 0.3339, 0.5004, 0.013], ["C", 0.5005, 0.8318, 0.0125], ["C", 0.5007, 0.3343, 0.015], ["C", 0.6673, 0.6672, 0.0142], ["C", 0.8345, 0.9995, 0.0142], ["C", 0.6671, 0.165, 0.0146], ["C", 0.8319, 0.501, 0.0148], ["C", 0.0025, 0.8353, 0.0147], ["C", 0.9991, 0.334, 0.0127], ["Si", 0.1662, 0.6659, 0.0562], ["Si", 0.3335, 0.9999, 0.0568], ["Si", 0.1671, 0.1675, 0.0564], ["Si", 0.3331, 0.5001, 0.0561], ["Si", 0.4999, 0.8327, 0.0562], ["Si", 0.4999, 0.3337, 0.0571], ["Si", 0.6665, 0.6668, 0.0568], ["Si", 0.8334, 0.9998, 0.0567], ["Si", 0.6668, 0.1661, 0.057], ["Si", 0.8334, 0.5003, 0.0571], ["Si", 0.0006, 0.8338, 0.057], ["Si", 0.0001, 0.3337, 0.056], ["C", 0.1667, 0.5, 0.0707], ["C", 0.3333, 0.8333, 0.0707], ["C", 0.1667, 1.0, 0.0707], ["C", 0.3333, 0.3333, 0.0707], ["C", 0.5, 0.6667, 0.0707], ["C", 0.5, 0.1667, 0.0707], ["C", 0.6667, 0.5, 0.0707], ["C", 0.8333, 0.8333, 0.0707], ["C", 0.6667, 1.0, 0.0707], ["C", 0.8333, 0.3333, 0.0707], ["C", 0.0, 0.6667, 0.0707], ["C", 0.0, 0.1667, 0.0707], ["Si", 0.1667, 0.5, 0.1133], ["Si", 0.3333, 0.8333, 0.1133], ["Si", 0.1667, 1.0, 0.1133], ["Si", 0.3333, 0.3333, 0.1133], ["Si", 0.5, 0.6667, 0.1133], ["Si", 0.5, 0.1667, 0.1133], ["Si", 0.6667, 0.5, 0.1133], ["Si", 0.8333, 0.8333, 0.1133], ["Si", 0.6667, 1.0, 0.1133], ["Si", 0.8333, 0.3333, 0.1133], ["Si", 0.0, 0.6667, 0.1133], ["Si", 0.0, 0.1667, 0.1133], ["C", 0.1667, 0.6667, 0.1275], ["C", 0.3333, 0.0, 0.1275], ["C", 0.1667, 0.1667, 0.1275], ["C", 0.3333, 0.5, 0.1275], ["C", 0.5, 0.8333, 0.1275], ["C", 0.5, 0.3333, 0.1275], ["C", 0.6667, 0.6667, 0.1275], ["C", 0.8333, 0.0, 0.1275], ["C", 0.6667, 0.1667, 0.1275], ["C", 0.8333, 0.5, 0.1275], ["C", 0.0, 0.8333, 0.1275], ["C", 0.0, 0.3333, 0.1275], ["Si", 0.1667, 0.6667, 0.17], ["Si", 0.3333, 0.0, 0.17], ["Si", 0.1667, 0.1667, 0.17], ["Si", 0.3333, 0.5, 0.17], ["Si", 0.5, 0.8333, 0.17], ["Si", 0.5, 0.3333, 0.17], ["Si", 0.6667, 0.6667, 0.17], ["Si", 0.8333, 0.0, 0.17], ["Si", 0.6667, 0.1667, 0.17], ["Si", 0.8333, 0.5, 0.17], ["Si", 0.0, 0.8333, 0.17], ["Si", 0.0, 0.3333, 0.17], ["C", 1.0, 0.5, 0.1841], ["C", 0.1667, 0.8333, 0.1841], ["C", 0.0, 0.0, 0.1841], ["C", 0.1667, 0.3333, 0.1841], ["C", 0.3333, 0.6667, 0.1841], ["C", 0.3333, 0.1667, 0.1841], ["C", 0.5, 0.5, 0.1841], ["C", 0.6667, 0.8333, 0.1841], ["C", 0.5, 1.0, 0.1841], ["C", 0.6667, 0.3333, 0.1841], ["C", 0.8333, 0.6667, 0.1841], ["C", 0.8333, 0.1667, 0.1841], ["Si", 1.0, 0.5, 0.2267], ["Si", 0.1667, 0.8333, 0.2267], ["Si", 0.0, 0.0, 0.2267], ["Si", 0.1667, 0.3333, 0.2267], ["Si", 0.3333, 0.6667, 0.2267], ["Si", 0.3333, 0.1667, 0.2267], ["Si", 0.5, 0.5, 0.2267], ["Si", 0.6667, 0.8333, 0.2267], ["Si", 0.5, 1.0, 0.2267], ["Si", 0.6667, 0.3333, 0.2267], ["Si", 0.8333, 0.6667, 0.2267], ["Si", 0.8333, 0.1667, 0.2267], ["C", 0.1667, 0.6667, 0.2409], ["C", 0.3333, 0.0, 0.2409], ["C", 0.1667, 0.1667, 0.2409], ["C", 0.3333, 0.5, 0.2409], ["C", 0.5, 0.8333, 0.2409], ["C", 0.5, 0.3333, 0.2409], ["C", 0.6667, 0.6667, 0.2409], ["C", 0.8333, 0.0, 0.2409], ["C", 0.6667, 0.1667, 0.2409], ["C", 0.8333, 0.5, 0.2409], ["C", 0.0, 0.8333, 0.2409], ["C", 0.0, 0.3333, 0.2409], ["H", 0.1667, 0.6667, 0.265], ["H", 0.3333, 0.0, 0.265], ["H", 0.1667, 0.1667, 0.265], ["H", 0.3333, 0.5, 0.265], ["H", 0.5, 0.8333, 0.265], ["H", 0.5, 0.3333, 0.265], ["H", 0.6667, 0.6667, 0.265], ["H", 0.8333, 0.0, 0.265], ["H", 0.6667, 0.1667, 0.265], ["H", 0.8333, 0.5, 0.265], ["H", 0.0, 0.8333, 0.265], ["H", 0.0, 0.3333, 0.265], ["O", 0.8982, 0.875, 0.844], ["O", 0.8434, 0.6798, 0.9644], ["Nd", 0.1839, 0.1709, 0.9267], ["O", 0.839, 0.845, 0.7052], ["O", 0.194, 0.2239, 0.7696], ["O", 0.3252, 0.5154, 0.8879], ["O", 0.6842, 0.8349, 0.9617], ["O", 0.9014, 0.1904, 0.7579], ["O", 0.0416, 0.1487, 0.706], ["Hf", 0.8602, 0.0314, 0.6814], ["O", 0.9899, 0.4948, 0.6518], ["O", 0.5545, 0.2642, 0.7677], ["O", 0.5167, 0.4654, 0.7897], ["O", 0.1645, 0.341, 0.6529], ["Nd", 0.2834, 0.6822, 0.8542], ["Nd", 0.7322, 0.288, 0.8678], ["Hf", 0.6325, 0.0193, 0.8165], ["O", 0.9663, 0.4974, 0.9621], ["O", 0.0233, 0.219, 0.8994], ["O", 0.0279, 0.948, 0.9014], ["O", 0.7798, 0.0923, 0.8527], ["O", 0.5082, 0.0506, 0.8501], ["O", 0.0068, 0.5069, 0.8458], ["O", 0.6585, 0.1549, 0.9128], ["O", 0.1657, 0.3379, 0.9614], ["Nd", 0.3622, 0.7037, 0.7716], ["O", 0.6766, 0.3396, 0.6538], ["O", 0.6261, 0.4103, 0.8447], ["Hf", 0.0969, 0.3173, 0.7363], ["O", 0.2035, 0.7771, 0.7821], ["O", 0.3135, 0.1427, 0.8255], ["O", 0.3511, 0.0083, 0.9109], ["O", 0.146, 0.4852, 0.7634], ["O", 0.0107, 0.3978, 0.707], ["Hf", 0.9714, 0.7872, 0.6843], ["O", 0.7043, 0.9853, 0.7118], ["O", 0.5099, 0.5012, 0.9631], ["O", 0.3218, 0.6639, 0.9609], ["Nd", 0.9948, 0.6865, 0.7587], ["Nd", 0.9418, 0.6816, 0.8629], ["Nd", 0.4631, 0.0104, 0.706], ["Nd", 0.3524, 0.3655, 0.8441], ["O", 0.1746, 0.8494, 0.8509], ["O", 0.3278, 0.2138, 0.8846], ["O", 0.7298, 0.2472, 0.8107], ["O", 0.89, 0.5804, 0.7027], ["Hf", 0.7246, 0.2281, 0.7571], ["O", 0.0759, 0.1865, 0.8369], ["O", 0.0037, 0.9969, 0.9636], ["O", 0.5931, 0.0161, 0.7697], ["Hf", 0.9294, 0.0535, 0.8688], ["O", 0.8333, 0.6258, 0.8075], ["O", 0.0052, 0.9893, 0.6545], ["O", 0.1447, 0.8181, 0.654], ["O", 0.8305, 0.671, 0.652], ["Hf", 0.3934, 0.3081, 0.7542], ["O", 0.4887, 0.8314, 0.915], ["Nd", 0.6895, 0.7316, 0.8086], ["O", 0.3565, 0.6722, 0.6542], ["O", 0.3537, 0.1738, 0.9639], ["Hf", 0.5062, 0.1863, 0.9336], ["O", 0.9236, 0.8743, 0.7659], ["O", 0.5962, 0.3726, 0.9129], ["O", 0.8201, 0.1469, 0.9629], ["O", 0.1731, 0.8365, 0.9634], ["Hf", 0.6771, 0.4152, 0.8012], ["Hf", 0.6732, 0.0001, 0.9335], ["O", 0.3315, 0.4144, 0.7232], ["Nd", 0.2801, 0.2489, 0.6793], ["O", 0.8452, 0.4366, 0.7701], ["Hf", 0.876, 0.8478, 0.9321], ["Nd", 0.0832, 0.442, 0.9215], ["Nd", 0.5537, 0.6915, 0.6937], ["Hf", 0.3294, 0.0447, 0.8626], ["O", 0.6892, 0.2378, 0.7137], ["O", 0.2661, 0.5115, 0.8215], ["O", 0.8376, 0.1762, 0.6547], ["Nd", 0.1799, 0.6395, 0.6884], ["O", 0.6646, 0.3264, 0.9653], ["O", 0.6163, 0.7522, 0.7568], ["O", 0.5029, 0.8022, 0.821], ["O", 0.7755, 0.6593, 0.9092], ["O", 0.4867, 0.0034, 0.6558], ["Hf", 0.8327, 0.3872, 0.6846], ["Nd", 0.5079, 0.6186, 0.9213], ["O", 0.5021, 0.0039, 0.9625], ["O", 0.7775, 0.9317, 0.9068], ["Nd", 0.085, 0.0156, 0.804], ["O", 0.7868, 0.9762, 0.7983], ["O", 0.3743, 0.1788, 0.7194], ["Nd", 0.0225, 0.3643, 0.8093], ["O", 0.8881, 0.4728, 0.9028], ["O", 0.3948, 0.7582, 0.7167], ["Hf", 0.7843, 0.5007, 0.9357], ["O", 0.1352, 0.8206, 0.7127], ["Hf", 0.7874, 0.9447, 0.7515], ["O", 0.4874, 0.4908, 0.6562], ["O", 0.1778, 0.6848, 0.9031], ["O", 0.6873, 0.8562, 0.6543], ["Hf", 0.3054, 0.8206, 0.933]]}, "structure_after_r2scan": {"lattice_angstrom": [[9.228, 5.328, 0.0], [-9.228, 5.328, 0.0], [0.0, 0.0, 44.427]], "sites_fractional": [["Si", 0.9995, 0.5005, 0.6158], ["Si", 0.1592, 0.8271, 0.6178], ["Si", 0.9988, 0.9943, 0.6169], ["Si", 0.1647, 0.3367, 0.6169], ["Si", 0.3377, 0.668, 0.6187], ["Si", 0.3331, 0.1649, 0.6083], ["Si", 0.4975, 0.5029, 0.6197], ["Si", 0.6698, 0.8381, 0.6179], ["Si", 0.4997, 0.0017, 0.6202], ["Si", 0.6705, 0.3345, 0.618], ["Si", 0.8301, 0.6651, 0.6165], ["Si", 0.8345, 0.1707, 0.6176], ["C", 0.1694, 0.6672, 0.6034], ["C", 0.3306, 0.9959, 0.6037], ["C", 0.1651, 0.1655, 0.603], ["C", 0.3336, 0.5009, 0.6031], ["C", 0.5017, 0.8368, 0.6042], ["C", 0.5012, 0.3353, 0.6043], ["C", 0.6636, 0.6671, 0.6036], ["C", 0.8365, 0.0034, 0.6033], ["C", 0.6653, 0.1661, 0.6037], ["C", 0.8323, 0.5002, 0.6021], ["C", 0.9982, 0.8312, 0.602], ["C", 0.9988, 0.3339, 0.6021], ["Si", 0.1672, 0.6665, 0.5608], ["Si", 0.3328, 0.9981, 0.5599], ["Si", 0.1656, 0.1663, 0.5595], ["Si", 0.3337, 0.5012, 0.5608], ["Si", 0.5007, 0.8341, 0.5613], ["Si", 0.501, 0.3347, 0.5599], ["Si", 0.6652, 0.6668, 0.5609], ["Si", 0.8335, 0.0002, 0.5606], ["Si", 0.6668, 0.1662, 0.561], ["Si", 0.8333, 0.4997, 0.5602], ["Si", 0.9992, 0.8324, 0.5601], ["Si", 0.9996, 0.3337, 0.5602], ["C", 0.1667, 0.5, 0.5461], ["C", 0.3333, 0.8333, 0.5461], ["C", 0.1667, 1.0, 0.5461], ["C", 0.3333, 0.3333, 0.5461], ["C", 0.5, 0.6667, 0.5461], ["C", 0.5, 0.1667, 0.5461], ["C", 0.6667, 0.5, 0.5461], ["C", 0.8333, 0.8333, 0.5461], ["C", 0.6667, 1.0, 0.5461], ["C", 0.8333, 0.3333, 0.5461], ["C", 0.0, 0.6667, 0.5461], ["C", 0.0, 0.1667, 0.5461], ["Si", 0.1667, 0.5, 0.5035], ["Si", 0.3333, 0.8333, 0.5035], ["Si", 0.1667, 1.0, 0.5035], ["Si", 0.3333, 0.3333, 0.5035], ["Si", 0.5, 0.6667, 0.5035], ["Si", 0.5, 0.1667, 0.5035], ["Si", 0.6667, 0.5, 0.5035], ["Si", 0.8333, 0.8333, 0.5035], ["Si", 0.6667, 1.0, 0.5035], ["Si", 0.8333, 0.3333, 0.5035], ["Si", 0.0, 0.6667, 0.5035], ["Si", 0.0, 0.1667, 0.5035], ["C", 0.1667, 0.6667, 0.4893], ["C", 0.3333, 0.0, 0.4893], ["C", 0.1667, 0.1667, 0.4893], ["C", 0.3333, 0.5, 0.4893], ["C", 0.5, 0.8333, 0.4893], ["C", 0.5, 0.3333, 0.4893], ["C", 0.6667, 0.6667, 0.4893], ["C", 0.8333, 0.0, 0.4893], ["C", 0.6667, 0.1667, 0.4893], ["C", 0.8333, 0.5, 0.4893], ["C", 0.0, 0.8333, 0.4893], ["C", 0.0, 0.3333, 0.4893], ["Si", 0.1667, 0.6667, 0.4468], ["Si", 0.3333, 0.0, 0.4468], ["Si", 0.1667, 0.1667, 0.4468], ["Si", 0.3333, 0.5, 0.4468], ["Si", 0.5, 0.8333, 0.4468], ["Si", 0.5, 0.3333, 0.4468], ["Si", 0.6667, 0.6667, 0.4468], ["Si", 0.8333, 0.0, 0.4468], ["Si", 0.6667, 0.1667, 0.4468], ["Si", 0.8333, 0.5, 0.4468], ["Si", 0.0, 0.8333, 0.4468], ["Si", 0.0, 0.3333, 0.4468], ["C", 1.0, 0.5, 0.4328], ["C", 0.1667, 0.8333, 0.4328], ["C", 0.0, 0.0, 0.4328], ["C", 0.1667, 0.3333, 0.4328], ["C", 0.3333, 0.6667, 0.4328], ["C", 0.3333, 0.1667, 0.4328], ["C", 0.5, 0.5, 0.4328], ["C", 0.6667, 0.8333, 0.4328], ["C", 0.5, 1.0, 0.4328], ["C", 0.6667, 0.3333, 0.4328], ["C", 0.8333, 0.6667, 0.4328], ["C", 0.8333, 0.1667, 0.4328], ["Si", 1.0, 0.5, 0.3901], ["Si", 0.1667, 0.8333, 0.3901], ["Si", 0.0, 0.0, 0.3901], ["Si", 0.1667, 0.3333, 0.3901], ["Si", 0.3333, 0.6667, 0.3901], ["Si", 0.3333, 0.1667, 0.3901], ["Si", 0.5, 0.5, 0.3901], ["Si", 0.6667, 0.8333, 0.3901], ["Si", 0.5, 1.0, 0.3901], ["Si", 0.6667, 0.3333, 0.3901], ["Si", 0.8333, 0.6667, 0.3901], ["Si", 0.8333, 0.1667, 0.3901], ["C", 0.1667, 0.6667, 0.3759], ["C", 0.3333, 0.0, 0.3759], ["C", 0.1667, 0.1667, 0.3759], ["C", 0.3333, 0.5, 0.3759], ["C", 0.5, 0.8333, 0.3759], ["C", 0.5, 0.3333, 0.3759], ["C", 0.6667, 0.6667, 0.3759], ["C", 0.8333, 0.0, 0.3759], ["C", 0.6667, 0.1667, 0.3759], ["C", 0.8333, 0.5, 0.3759], ["C", 0.0, 0.8333, 0.3759], ["C", 0.0, 0.3333, 0.3759], ["H", 0.1667, 0.6667, 0.3519], ["H", 0.3333, 0.0, 0.3519], ["H", 0.1667, 0.1667, 0.3519], ["H", 0.3333, 0.5, 0.3519], ["H", 0.5, 0.8333, 0.3519], ["H", 0.5, 0.3333, 0.3519], ["H", 0.6667, 0.6667, 0.3519], ["H", 0.8333, 0.0, 0.3519], ["H", 0.6667, 0.1667, 0.3519], ["H", 0.8333, 0.5, 0.3519], ["H", 0.0, 0.8333, 0.3519], ["H", 0.0, 0.3333, 0.3519], ["Si", 0.9934, 0.4981, 0.9984], ["Si", 0.1671, 0.8327, 0.9998], ["Si", 0.0015, 0.9997, 0.0006], ["Si", 0.1665, 0.3343, 0.9976], ["Si", 0.3299, 0.6629, 0.998], ["Si", 0.336, 0.1675, 0.0005], ["Si", 0.5013, 0.499, 0.9991], ["Si", 0.6697, 0.8314, 0.9994], ["Si", 0.5002, 0.9999, 0.0005], ["Si", 0.6657, 0.3315, 0.0021], ["Si", 0.8354, 0.6686, 0.0013], ["Si", 0.8324, 0.1636, 0.9994], ["C", 0.1643, 0.6636, 0.013], ["C", 0.334, 0.9996, 0.0142], ["C", 0.168, 0.1681, 0.0131], ["C", 0.3333, 0.4994, 0.0127], ["C", 0.5, 0.8311, 0.0124], ["C", 0.5001, 0.3333, 0.0147], ["C", 0.6671, 0.6661, 0.0141], ["C", 0.834, 0.9984, 0.0141], ["C", 0.6668, 0.1648, 0.0145], ["C", 0.8317, 0.5, 0.0146], ["C", 0.002, 0.834, 0.0145], ["C", 0.9991, 0.333, 0.0125], ["Si", 0.1661, 0.6655, 0.0559], ["Si", 0.3335, 0.9999, 0.0566], ["Si", 0.167, 0.1673, 0.0562], ["Si", 0.333, 0.4998, 0.0558], ["Si", 0.4998, 0.8325, 0.056], ["Si", 0.4997, 0.3335, 0.0569], ["Si", 0.6665, 0.6666, 0.0566], ["Si", 0.8333, 0.9995, 0.0565], ["Si", 0.6666, 0.166, 0.0568], ["Si", 0.8333, 0.5001, 0.0569], ["Si", 0.0005, 0.8335, 0.0568], ["Si", 0.0001, 0.3335, 0.0558], ["C", 0.1667, 0.5, 0.0707], ["C", 0.3333, 0.8333, 0.0707], ["C", 0.1667, 1.0, 0.0707], ["C", 0.3333, 0.3333, 0.0707], ["C", 0.5, 0.6667, 0.0707], ["C", 0.5, 0.1667, 0.0707], ["C", 0.6667, 0.5, 0.0707], ["C", 0.8333, 0.8333, 0.0707], ["C", 0.6667, 1.0, 0.0707], ["C", 0.8333, 0.3333, 0.0707], ["C", 0.0, 0.6667, 0.0707], ["C", 0.0, 0.1667, 0.0707], ["Si", 0.1667, 0.5, 0.1133], ["Si", 0.3333, 0.8333, 0.1133], ["Si", 0.1667, 1.0, 0.1133], ["Si", 0.3333, 0.3333, 0.1133], ["Si", 0.5, 0.6667, 0.1133], ["Si", 0.5, 0.1667, 0.1133], ["Si", 0.6667, 0.5, 0.1133], ["Si", 0.8333, 0.8333, 0.1133], ["Si", 0.6667, 1.0, 0.1133], ["Si", 0.8333, 0.3333, 0.1133], ["Si", 0.0, 0.6667, 0.1133], ["Si", 0.0, 0.1667, 0.1133], ["C", 0.1667, 0.6667, 0.1275], ["C", 0.3333, 0.0, 0.1275], ["C", 0.1667, 0.1667, 0.1275], ["C", 0.3333, 0.5, 0.1275], ["C", 0.5, 0.8333, 0.1275], ["C", 0.5, 0.3333, 0.1275], ["C", 0.6667, 0.6667, 0.1275], ["C", 0.8333, 0.0, 0.1275], ["C", 0.6667, 0.1667, 0.1275], ["C", 0.8333, 0.5, 0.1275], ["C", 0.0, 0.8333, 0.1275], ["C", 0.0, 0.3333, 0.1275], ["Si", 0.1667, 0.6667, 0.17], ["Si", 0.3333, 0.0, 0.17], ["Si", 0.1667, 0.1667, 0.17], ["Si", 0.3333, 0.5, 0.17], ["Si", 0.5, 0.8333, 0.17], ["Si", 0.5, 0.3333, 0.17], ["Si", 0.6667, 0.6667, 0.17], ["Si", 0.8333, 0.0, 0.17], ["Si", 0.6667, 0.1667, 0.17], ["Si", 0.8333, 0.5, 0.17], ["Si", 0.0, 0.8333, 0.17], ["Si", 0.0, 0.3333, 0.17], ["C", 1.0, 0.5, 0.1841], ["C", 0.1667, 0.8333, 0.1841], ["C", 0.0, 0.0, 0.1841], ["C", 0.1667, 0.3333, 0.1841], ["C", 0.3333, 0.6667, 0.1841], ["C", 0.3333, 0.1667, 0.1841], ["C", 0.5, 0.5, 0.1841], ["C", 0.6667, 0.8333, 0.1841], ["C", 0.5, 1.0, 0.1841], ["C", 0.6667, 0.3333, 0.1841], ["C", 0.8333, 0.6667, 0.1841], ["C", 0.8333, 0.1667, 0.1841], ["Si", 1.0, 0.5, 0.2267], ["Si", 0.1667, 0.8333, 0.2267], ["Si", 0.0, 0.0, 0.2267], ["Si", 0.1667, 0.3333, 0.2267], ["Si", 0.3333, 0.6667, 0.2267], ["Si", 0.3333, 0.1667, 0.2267], ["Si", 0.5, 0.5, 0.2267], ["Si", 0.6667, 0.8333, 0.2267], ["Si", 0.5, 1.0, 0.2267], ["Si", 0.6667, 0.3333, 0.2267], ["Si", 0.8333, 0.6667, 0.2267], ["Si", 0.8333, 0.1667, 0.2267], ["C", 0.1667, 0.6667, 0.2409], ["C", 0.3333, 0.0, 0.2409], ["C", 0.1667, 0.1667, 0.2409], ["C", 0.3333, 0.5, 0.2409], ["C", 0.5, 0.8333, 0.2409], ["C", 0.5, 0.3333, 0.2409], ["C", 0.6667, 0.6667, 0.2409], ["C", 0.8333, 0.0, 0.2409], ["C", 0.6667, 0.1667, 0.2409], ["C", 0.8333, 0.5, 0.2409], ["C", 0.0, 0.8333, 0.2409], ["C", 0.0, 0.3333, 0.2409], ["H", 0.1667, 0.6667, 0.265], ["H", 0.3333, 0.0, 0.265], ["H", 0.1667, 0.1667, 0.265], ["H", 0.3333, 0.5, 0.265], ["H", 0.5, 0.8333, 0.265], ["H", 0.5, 0.3333, 0.265], ["H", 0.6667, 0.6667, 0.265], ["H", 0.8333, 0.0, 0.265], ["H", 0.6667, 0.1667, 0.265], ["H", 0.8333, 0.5, 0.265], ["H", 0.0, 0.8333, 0.265], ["H", 0.0, 0.3333, 0.265], ["O", 0.9079, 0.8873, 0.8437], ["O", 0.8429, 0.6761, 0.964], ["Nd", 0.1782, 0.1626, 0.9273], ["O", 0.8386, 0.851, 0.706], ["O", 0.1998, 0.2301, 0.7681], ["O", 0.3292, 0.5164, 0.8874], ["O", 0.6818, 0.832, 0.9615], ["O", 0.9095, 0.1993, 0.7579], ["O", 0.0515, 0.1575, 0.7056], ["Hf", 0.8687, 0.0382, 0.6815], ["O", 0.9958, 0.4992, 0.6522], ["O", 0.5601, 0.2672, 0.7687], ["O", 0.5245, 0.4744, 0.7892], ["O", 0.1591, 0.3232, 0.6526], ["Nd", 0.284, 0.68, 0.8554], ["Nd", 0.7252, 0.2853, 0.8684], ["Hf", 0.6379, 0.0238, 0.8175], ["O", 0.9664, 0.4935, 0.9617], ["O", 0.0256, 0.2208, 0.9005], ["O", 0.0258, 0.9422, 0.9021], ["O", 0.7752, 0.0919, 0.8545], ["O", 0.5097, 0.0603, 0.849], ["O", 0.0207, 0.5224, 0.8463], ["O", 0.6581, 0.1521, 0.9124], ["O", 0.1653, 0.3353, 0.9606], ["Nd", 0.3619, 0.7053, 0.7735], ["O", 0.679, 0.3409, 0.6544], ["O", 0.5996, 0.3864, 0.845], ["Hf", 0.1015, 0.3235, 0.7363], ["O", 0.2057, 0.782, 0.7816], ["O", 0.2934, 0.136, 0.8249], ["O", 0.3506, 0.0089, 0.9103], ["O", 0.1538, 0.4913, 0.7631], ["O", 0.0227, 0.4096, 0.7065], ["Hf", 0.9685, 0.7909, 0.6847], ["O", 0.7013, 0.9863, 0.7106], ["O", 0.5103, 0.4997, 0.9627], ["O", 0.3235, 0.6628, 0.9605], ["Nd", 0.9964, 0.6963, 0.7596], ["Nd", 0.951, 0.6905, 0.863], ["Nd", 0.479, 0.0226, 0.7071], ["Nd", 0.3401, 0.3621, 0.8446], ["O", 0.1853, 0.8445, 0.8535], ["O", 0.3096, 0.208, 0.8841], ["O", 0.739, 0.254, 0.8117], ["O", 0.8926, 0.5829, 0.7036], ["Hf", 0.7353, 0.2418, 0.7586], ["O", 0.0692, 0.2036, 0.8364], ["O", 0.0017, 0.994, 0.9635], ["O", 0.6101, 0.0246, 0.769], ["Hf", 0.9304, 0.0599, 0.8695], ["O", 0.8301, 0.6228, 0.8133], ["O", 0.0003, 0.9847, 0.6543], ["O", 0.1425, 0.8167, 0.6544], ["O", 0.8302, 0.6688, 0.6525], ["Hf", 0.4022, 0.3137, 0.7546], ["O", 0.4891, 0.8306, 0.915], ["Nd", 0.6991, 0.7401, 0.8068], ["O", 0.3508, 0.6708, 0.6554], ["O", 0.3498, 0.1721, 0.9634], ["Hf", 0.5054, 0.1829, 0.9337], ["O", 0.9043, 0.8593, 0.7685], ["O", 0.5959, 0.3642, 0.9114], ["O", 0.8178, 0.1451, 0.9631], ["O", 0.1746, 0.8361, 0.9633], ["Hf", 0.6753, 0.4177, 0.8035], ["Hf", 0.6737, 0.9998, 0.9335], ["O", 0.3457, 0.4247, 0.7228], ["Nd", 0.3046, 0.2806, 0.6816], ["O", 0.8548, 0.4494, 0.772], ["Hf", 0.872, 0.8441, 0.9322], ["Nd", 0.0829, 0.4417, 0.9222], ["Nd", 0.5486, 0.7083, 0.6939], ["Hf", 0.3271, 0.048, 0.8614], ["O", 0.7003, 0.2447, 0.7148], ["O", 0.272, 0.5191, 0.8204], ["O", 0.8383, 0.1766, 0.6548], ["Nd", 0.1774, 0.6528, 0.6895], ["O", 0.6634, 0.3264, 0.965], ["O", 0.6085, 0.7567, 0.7567], ["O", 0.5094, 0.8058, 0.8208], ["O", 0.7671, 0.6554, 0.9089], ["O", 0.4842, 0.0072, 0.6564], ["Hf", 0.8391, 0.3934, 0.6849], ["Nd", 0.5048, 0.6219, 0.9225], ["O", 0.5018, 0.0037, 0.9624], ["O", 0.7797, 0.9342, 0.9066], ["Nd", 0.0696, 0.0353, 0.8031], ["O", 0.7964, 0.9869, 0.7988], ["O", 0.387, 0.1859, 0.719], ["Nd", 0.0284, 0.3841, 0.809], ["O", 0.8872, 0.4694, 0.9021], ["O", 0.3918, 0.7686, 0.7172], ["Hf", 0.7811, 0.4973, 0.9346], ["O", 0.1275, 0.822, 0.7139], ["Hf", 0.7771, 0.948, 0.7517], ["O", 0.4884, 0.4952, 0.6565], ["O", 0.1784, 0.6782, 0.904], ["O", 0.6872, 0.8572, 0.6546], ["Hf", 0.3053, 0.8209, 0.9326]]}, "definitions": "The barrier for holes is the channel's valence edge less the insulator's, and that for electrons is the insulator's conduction edge less the channel's. By our own rule, the glass's valence edge passes over one filled level for every 20 anions, which in oxides usually puts it 0.2 to 0.7 eV under the highest, and with nitrogen can put it further. Its conduction edge passes over up to as many empty levels that are spread over fewer than ten atoms.", "run_times": ["r²SCAN and HSE06 on the channel's crystal in our DFT code (8 atoms): 8 s on 16 vCPUs (Intel Xeon).", "melt, quench and vibrations of the glass with PET-MAD, 6 runs (99 atoms): 936 to 2,551 s each on 4 vCPUs (AMD EPYC, Intel Xeon).", "r²SCAN relaxation of the glass in our DFT code, 6 runs (99 atoms): 188 to 785 s each on 16 vCPUs (AMD EPYC, Intel Xeon).", "levels of the glass in our DFT code, once with HSE06 and twice with dielectric-dependent PBE0, 6 runs (99 atoms): 411 to 823 s each on 16 vCPUs (AMD EPYC, Intel Xeon).", "melt and quench of the insulator on the channel with PET-MAD, 10 runs (268 atoms): 1,290 to 2,405 s each on 16 vCPUs (AMD EPYC).", "r²SCAN relaxation of the stack in our DFT code, 10 runs (364 atoms): 266 to 1,023 s each on 16 vCPUs (AMD EPYC, Intel Xeon)."]}